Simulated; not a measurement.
{"formula": "Co2NiIr2", "space_group": "P-1", "property": "Bader charges", "method": {"name": "r²SCAN, with Bader's analysis of the density", "program": "our DFT code", "known_error": "In our tests on over 100 crystals, our DFT code's and VASP's mean charges of an element differed by 0.01 e in the median, and by about 0.3 e at most, in perchlorates, where our DFT code's match a calculation with all the electrons."}, "notes": ["A Bader charge is not an oxidation state: in a salt it's usually smaller, and in an alloy it also counts how the atoms share the space.", "Our own script averages the atoms' charges, and gives any maximum of the density on a bond between two like atoms of a non-metal or metalloid to those atoms.", "Electrons between the atoms, as in an electride, count as an atom's unless the density has a maximum there.", "The values leave out spin–orbit coupling.", "The remaining notes are on the crystal's structure and ground state.", "r²SCAN puts the magnetic metals Cr, Fe and Co too low in energy beside many of their compounds, so one that has been made can seem unstable, most of all where that element is among its competing phases.", "r²SCAN can give a metal moments that are too large, or that the real one lacks, and can choose the wrong order."], "values": {"mean_charges_e": {"Co": 0.36, "Ni": 0.1, "Ir": -0.41}, "mean_basin_volumes_Å3": {"Co": 10.0, "Ni": 10.4, "Ir": 15.5}}, "structure": {"cell": {"a": 4.537, "b": 4.941, "c": 6.109, "alpha": 104.28, "beta": 111.12, "gamma": 90.16}, "sites": [["Co", "2i", 0.0179, 0.4538, 0.2034], ["Co", "2i", 0.3839, 0.3629, 0.6032], ["Ni", "2i", 0.4151, 0.2658, 0.0027], ["Ir", "2i", 0.1918, 0.9445, 0.1959], ["Ir", "2i", 0.2202, 0.8535, 0.6078]], "relaxed_in": "r²SCAN", "starting_structure": "a calculated one from the Alexandria database"}, "ground_state": {"method": "r²SCAN", "program": "our DFT code", "energy_above_hull_meV_per_atom": 42, "magnetic_order": "ferromagnetic"}, "run_times": {"this_property": ["Our DFT code, r²SCAN single point with Bader charges (10 atoms, 768 k-points, spin-polarised): 2.2 min on 16 vCPUs (AMD EPYC)."]}}